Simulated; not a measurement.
{"material": "amorphous Be₀.₇Si₀.₃O₁.₃ on monolayer WS₂", "family": "amorphous insulators on monolayer channels", "design": {"channel": "WS2", "host": "Be", "guest": "Si", "share": 0.3, "nitrogen": 0}, "what": "one periodic stack of amorphous Be₀.₇Si₀.₃O₁.₃ and monolayer WS₂, with two interfaces", "formula": "Be45W12H8O87S24Si19", "method": "A stack is periodic, with one perfect trigonal prismatic sheet of 12 formula units between the two faces of a film of the insulator. The film was melted and quenched alone by the learned potential PET-MAD, with every mass set to 25 u, and four hydrogens on each face, which extra anions balance (two H₂O in an oxide). Restraints kept it within 21 Å, the anions apart, and each hydrogen on an anion near its face. That potential, with D3's dispersion, laid the sheet on the film and set the stack's height. Then r²SCAN+rVV10 relaxed its atoms for up to about eight steps at Γ, and r²SCAN at one other k-point lined up the sheet and the film's middle by the potentials at their atoms. The insulator's edges are medians over 6 cells of the glass alone, which PET-MAD quenched and r²SCAN relaxed. They are from PBE0 with 1/ε∞ of exact exchange, in one snapshot of PET-MAD's zero-point and 300 K vibrations. The sheet is cut from the 2H crystal, as r²SCAN+rVV10 relaxes that. Its edges are the free sheet's in HSE06, each moved as spin–orbit coupling moves r²SCAN's. The code is our DFT code, but for the crystal, the spin–orbit shifts and the glass's ε∞, which are VASP's.", "check_against_measurements": {"summary": "This method failed its check, against 20 barriers for holes by photoemission on MoS₂ and WS₂ of one or more layers. A change of insulator was 1.31 eV off (root mean square), where 0.5 was allowed and predicting no change gives 1.28. The values were 1.0 eV off, and the worst, one each of TiO₂ and ZnO, 2.5 eV. Three changes of channel on silica were 0.95 eV off, against 0.57. Six conduction edges by internal photoemission were from 0.4 eV too low to 1.4 eV too high. These figures are from before hydrogen was tethered to the anions in the melt. The channel's gap, which the barrier for electrons subtracts, is unchecked, as are the density, the permittivity and the bonds.", "properties": {}}, "caveats": ["The barriers rest on the dipoles of the film's faces, which the potential and the assumed amount of hydrogen set, and the standard errors leave that out. The potential feels no long-range field, and nothing keeps a film unpolarised. So a stack's barriers are for the film's middle, between faces whose own can differ by 2 eV. An insulator that is grown on a sheet may meet it quite differently, and its screening of the sheet's gap isn't included.", "A stack has a gap if r²SCAN gives it over 0.3 eV at its one k-point. The others are averaged in, and the mean is unsound if they are the majority.", "By our own rule, a cell is partly crystallised if its cations' strongest Bragg peak is over half a perfect crystal's. Glassy ones have 0.15 to 0.4 of it, and some lie between.", "The hybrid's gaps of these glasses can miss those of real films by about 2 eV either way. Silica's is 9.9 eV against a measured 8.9 (Afanas'ev and Stesmans, 2000).", "The quick quench leaves defects in some films, such as molecules of water, or silicon with under four anions."], "this_stack": {"electron_barrier_ev": 1.83, "hole_barrier_ev": 4.636, "r2scan_gap_at_one_k_point_ev": 2.404}, "mean_of_all_stacks": {"electron_barrier_ev": 2.734, "hole_barrier_ev": 3.732, "percent_with_a_gap": 100.0}, "partly_crystallised": false, "strongest_bragg_peak_of_the_cations": 0.194, "closest_pair_across_without_hydrogen": {"atoms": "S–O", "angstrom": 3.08}, "hydrogens_on_no_anion": 0, "oxygens_with_two_or_more_hydrogens": 0, "silicons_with_under_four_anions": 0, "quench_ps": 14.7, "structure_from_learned_potential": {"lattice_angstrom": [[10.97, 0.0, 0.0], [-5.485, 9.5, 0.0], [0.0, 0.0, 25.243]], "sites_fractional": [["W", 0.1645, 0.6526, 0.0563], ["S", 0.8306, 0.3188, 0.9937], ["S", 0.8298, 0.3179, 0.1168], ["W", 0.3314, 0.9867, 0.0568], ["S", 0.9987, 0.6531, 0.9941], ["S", 0.998, 0.653, 0.1179], ["W", 0.1644, 0.1531, 0.0566], ["S", 0.831, 0.8196, 0.9949], ["S", 0.832, 0.8199, 0.1191], ["W", 0.3316, 0.4863, 0.0568], ["S", 0.9976, 0.1525, 0.9945], ["S", 0.9986, 0.156, 0.1177], ["W", 0.4987, 0.8191, 0.0573], ["S", 0.1656, 0.4867, 0.9949], ["S", 0.164, 0.4863, 0.1183], ["W", 0.4981, 0.3196, 0.0566], ["S", 0.165, 0.9865, 0.9948], ["S", 0.1644, 0.9869, 0.1185], ["W", 0.6651, 0.6528, 0.0569], ["S", 0.3312, 0.3197, 0.9947], ["S", 0.3308, 0.3195, 0.1185], ["W", 0.8321, 0.9859, 0.0573], ["S", 0.4983, 0.6533, 0.9951], ["S", 0.4981, 0.6527, 0.1189], ["W", 0.6637, 0.1517, 0.056], ["S", 0.3326, 0.8199, 0.995], ["S", 0.331, 0.8195, 0.1185], ["W", 0.8313, 0.4863, 0.0557], ["S", 0.4976, 0.1525, 0.9946], ["S", 0.4984, 0.153, 0.1184], ["W", 0.9978, 0.8197, 0.0566], ["S", 0.6645, 0.4864, 0.9944], ["S", 0.6658, 0.4859, 0.1184], ["W", 0.9981, 0.3202, 0.0559], ["S", 0.6655, 0.9839, 0.996], ["S", 0.6654, 0.9874, 0.1189], ["Be", 0.1179, 0.7429, 0.5913], ["O", 0.6387, 0.2895, 0.4759], ["O", 0.2797, 0.3443, 0.3945], ["O", 0.8504, 0.8353, 0.6014], ["O", 0.6588, 0.6413, 0.6945], ["O", 0.7692, 0.0792, 0.2497], ["O", 0.554, 0.9973, 0.7978], ["Si", 0.7865, 0.6881, 0.7364], ["O", 0.9918, 0.0571, 0.2235], ["Be", 0.878, 0.398, 0.3583], ["O", 0.0236, 0.9809, 0.6842], ["Be", 0.3767, 0.9562, 0.7147], ["O", 0.6669, 0.2865, 0.7854], ["O", 0.1185, 0.9088, 0.6002], ["Be", 0.1124, 0.5005, 0.7497], ["Si", 0.6168, 0.1315, 0.7583], ["O", 0.322, 0.4944, 0.8856], ["Be", 0.3872, 0.6277, 0.7363], ["O", 0.5286, 0.8366, 0.6005], ["Si", 0.7267, 0.1412, 0.298], ["Be", 0.7617, 0.6701, 0.4584], ["Be", 0.6329, 0.473, 0.3945], ["Si", 0.8118, 0.8482, 0.8345], ["Be", 0.7844, 0.8959, 0.4506], ["O", 0.855, 0.3051, 0.3073], ["O", 0.1647, 0.074, 0.3968], ["Be", 0.7643, 0.3232, 0.838], ["Be", 0.8536, 0.9993, 0.2538], ["O", 0.4512, 0.8854, 0.6952], ["Si", 0.9641, 0.585, 0.6866], ["O", 0.8993, 0.6861, 0.4349], ["O", 0.2757, 0.7243, 0.3479], ["O", 0.9357, 0.4614, 0.2192], ["Be", 0.17, 0.926, 0.5301], ["O", 0.999, 0.3443, 0.7463], ["O", 0.7164, 0.5162, 0.6002], ["O", 0.0371, 0.103, 0.5959], ["Be", 0.7315, 0.3217, 0.4286], ["O", 0.2793, 0.3127, 0.813], ["Be", 0.258, 0.9511, 0.6353], ["O", 0.1422, 0.0262, 0.7848], ["Be", 0.198, 0.4484, 0.2785], ["O", 0.8128, 0.8888, 0.2969], ["O", 0.5876, 0.1782, 0.5705], ["Be", 0.1343, 0.0694, 0.4568], ["O", 0.0859, 0.3147, 0.2508], ["O", 0.3367, 0.5176, 0.3104], ["Be", 0.2393, 0.3412, 0.4542], ["Si", 0.0011, 0.9525, 0.6205], ["Be", 0.314, 0.509, 0.6257], ["O", 0.2534, 0.5431, 0.7754], ["Be", 0.4305, 0.2042, 0.692], ["O", 0.3754, 0.1281, 0.6305], ["O", 0.729, 0.5464, 0.7755], ["O", 0.9515, 0.2379, 0.5408], ["O", 0.7831, 0.4561, 0.8643], ["O", 0.4261, 0.6183, 0.3983], ["O", 0.956, 0.9705, 0.8589], ["O", 0.7802, 0.7962, 0.4935], ["O", 0.855, 0.0649, 0.4538], ["O", 0.7016, 0.9115, 0.8407], ["O", 0.7599, 0.6958, 0.8616], ["Be", 0.6932, 0.2761, 0.5324], ["O", 0.091, 0.7313, 0.2753], ["Si", 0.568, 0.4911, 0.5846], ["O", 0.5348, 0.4473, 0.8552], ["Be", 0.7713, 0.7732, 0.5527], ["Be", 0.0456, 0.8154, 0.4489], ["Si", 0.8706, 0.1521, 0.3978], ["O", 0.7614, 0.1557, 0.7314], ["O", 0.8247, 0.8241, 0.7712], ["O", 0.1036, 0.5053, 0.5233], ["O", 0.5206, 0.7436, 0.765], ["Be", 0.2093, 0.9729, 0.3738], ["O", 0.1003, 0.6091, 0.7162], ["Be", 0.049, 0.5983, 0.2452], ["Si", 0.4367, 0.1629, 0.5698], ["O", 0.2584, 0.6846, 0.4524], ["O", 0.3494, 0.6288, 0.6686], ["Si", 0.0216, 0.2416, 0.6011], ["O", 0.4814, 0.1122, 0.725], ["Be", 0.298, 0.6257, 0.8687], ["O", 0.8432, 0.2819, 0.4116], ["O", 0.1514, 0.5836, 0.887], ["O", 0.3567, 0.9449, 0.2421], ["Si", 0.4002, 0.4796, 0.3616], ["O", 0.7298, 0.8272, 0.3978], ["O", 0.5789, 0.1308, 0.3046], ["Be", 0.8847, 0.2957, 0.6978], ["Si", 0.5203, 0.487, 0.6941], ["O", 0.1152, 0.5264, 0.2799], ["Be", 0.9796, 0.1608, 0.4954], ["Si", 0.1569, 0.0181, 0.7216], ["O", 0.2863, 0.1854, 0.7186], ["O", 0.6248, 0.518, 0.4539], ["Be", 0.1231, 0.6374, 0.3234], ["Be", 0.287, 0.4248, 0.7748], ["O", 0.9319, 0.2628, 0.6442], ["O", 0.8278, 0.2192, 0.8348], ["Be", 0.1565, 0.6536, 0.5025], ["Be", 0.2199, 0.474, 0.5426], ["Si", 0.3743, 0.6338, 0.4564], ["O", 0.7426, 0.0516, 0.3547], ["Si", 0.3967, 0.7875, 0.6451], ["Be", 0.7235, 0.0751, 0.8593], ["O", 0.4902, 0.3519, 0.5444], ["Be", 0.6997, 0.4009, 0.739], ["O", 0.6017, 0.6482, 0.5616], ["Be", 0.8812, 0.2326, 0.7779], ["O", 0.1662, 0.8427, 0.4095], ["O", 0.0705, 0.9349, 0.4873], ["O", 0.454, 0.4647, 0.6323], ["Si", 0.5351, 0.8411, 0.8131], ["Be", 0.3953, 0.6956, 0.3354], ["Si", 0.7013, 0.8703, 0.3402], ["O", 0.559, 0.3642, 0.7018], ["O", 0.4996, 0.7526, 0.4936], ["Be", 0.2213, 0.8728, 0.2782], ["O", 0.7518, 0.435, 0.3865], ["Be", 0.9607, 0.3864, 0.535], ["O", 0.5436, 0.8024, 0.3209], ["O", 0.3461, 0.5992, 0.5717], ["O", 0.2276, 0.9281, 0.6989], ["O", 0.32, 0.0649, 0.529], ["O", 0.4238, 0.7726, 0.8592], ["O", 0.1822, 0.3764, 0.5965], ["Be", 0.9775, 0.3721, 0.2612], ["Be", 0.5797, 0.3872, 0.488], ["O", 0.5355, 0.4677, 0.3526], ["O", 0.0164, 0.2033, 0.3699], ["O", 0.2754, 0.814, 0.6175], ["Be", 0.3862, 0.4146, 0.8555], ["O", 0.9202, 0.7004, 0.7059], ["Be", 0.2532, 0.1869, 0.7814], ["Be", 0.2336, 0.7541, 0.4014], ["O", 0.1309, 0.76, 0.5287], ["O", 0.6302, 0.0793, 0.9013], ["Be", 0.426, 0.0414, 0.2926], ["O", 0.4019, 0.4795, 0.7312], ["O", 0.8364, 0.4024, 0.5468], ["O", 0.9997, 0.5543, 0.3651], ["O", 0.8301, 0.4257, 0.6987], ["O", 0.3055, 0.4786, 0.4849], ["O", 0.2828, 0.9931, 0.3207], ["Be", 0.8467, 0.5047, 0.5901], ["O", 0.128, 0.2022, 0.4767], ["Be", 0.8978, 0.5834, 0.3951], ["Si", 0.6981, 0.5305, 0.844], ["O", 0.9875, 0.6072, 0.6207], ["Si", 0.5, 0.721, 0.5564], ["Be", 0.1471, 0.1949, 0.3788], ["H", 0.8544, 0.4352, 0.1979], ["H", 0.0376, 0.0027, 0.2267], ["H", 0.0655, 0.2185, 0.2399], ["H", 0.3939, 0.9104, 0.2155], ["H", 0.0362, 0.9942, 0.8348], ["H", 0.5411, 0.994, 0.9048], ["H", 0.2247, 0.4281, 0.8937], ["H", 0.1108, 0.6415, 0.8806]]}, "structure_after_r2scan": {"lattice_angstrom": [[10.97, 0.0, 0.0], [-5.485, 9.5, 0.0], [0.0, 0.0, 25.243]], "sites_fractional": [["W", 0.1323, 0.6456, 0.0502], ["S", 0.7995, 0.3133, 0.9886], ["S", 0.7977, 0.3118, 0.112], ["W", 0.2983, 0.979, 0.0507], ["S", 0.9657, 0.6463, 0.988], ["S", 0.9661, 0.6466, 0.1124], ["W", 0.1316, 0.1457, 0.0508], ["S", 0.7985, 0.813, 0.9888], ["S", 0.7995, 0.8135, 0.1131], ["W", 0.2992, 0.4796, 0.0506], ["S", 0.9655, 0.1463, 0.9882], ["S", 0.9655, 0.147, 0.1127], ["W", 0.4657, 0.8124, 0.0508], ["S", 0.1322, 0.4787, 0.9882], ["S", 0.133, 0.4797, 0.1127], ["W", 0.4657, 0.3127, 0.0507], ["S", 0.1321, 0.9795, 0.9884], ["S", 0.1321, 0.9793, 0.1129], ["W", 0.6325, 0.6463, 0.0511], ["S", 0.2987, 0.3122, 0.9886], ["S", 0.2987, 0.3125, 0.1129], ["W", 0.7992, 0.9799, 0.0509], ["S", 0.4667, 0.6468, 0.9887], ["S", 0.4655, 0.6459, 0.1132], ["W", 0.6316, 0.1454, 0.0503], ["S", 0.2993, 0.8126, 0.9883], ["S", 0.2985, 0.8121, 0.1127], ["W", 0.7989, 0.4798, 0.0503], ["S", 0.4645, 0.1454, 0.9884], ["S", 0.4654, 0.1457, 0.1127], ["W", 0.9656, 0.813, 0.0505], ["S", 0.6321, 0.4799, 0.9886], ["S", 0.6325, 0.4792, 0.1129], ["W", 0.966, 0.3128, 0.0506], ["S", 0.6321, 0.9783, 0.9887], ["S", 0.632, 0.9794, 0.113], ["Be", 0.1265, 0.7443, 0.5941], ["O", 0.6523, 0.2939, 0.4784], ["O", 0.2894, 0.3487, 0.3962], ["O", 0.8577, 0.8333, 0.6028], ["O", 0.6623, 0.6369, 0.6991], ["O", 0.7802, 0.0793, 0.251], ["O", 0.5849, 0.0039, 0.7996], ["Si", 0.7892, 0.6858, 0.7418], ["O", 0.0055, 0.062, 0.2253], ["Be", 0.8887, 0.3999, 0.3583], ["O", 0.0295, 0.9818, 0.6858], ["Be", 0.379, 0.9515, 0.7187], ["O", 0.6739, 0.283, 0.7876], ["O", 0.1271, 0.9121, 0.6023], ["Be", 0.1194, 0.5097, 0.7566], ["Si", 0.6306, 0.1348, 0.7582], ["O", 0.3238, 0.5019, 0.8813], ["Be", 0.3968, 0.6274, 0.7385], ["O", 0.5364, 0.835, 0.6048], ["Si", 0.7368, 0.1424, 0.2985], ["Be", 0.7703, 0.6726, 0.4593], ["Be", 0.6427, 0.475, 0.3962], ["Si", 0.808, 0.8389, 0.8409], ["Be", 0.7925, 0.8975, 0.4522], ["O", 0.865, 0.3066, 0.3077], ["O", 0.1783, 0.0778, 0.3977], ["Be", 0.7502, 0.2967, 0.8504], ["Be", 0.8666, 0.0013, 0.2549], ["O", 0.4528, 0.8789, 0.7], ["Si", 0.9732, 0.5922, 0.6915], ["O", 0.908, 0.6883, 0.4355], ["O", 0.2847, 0.7253, 0.3489], ["O", 0.947, 0.4612, 0.2185], ["Be", 0.1783, 0.9278, 0.5321], ["O", 0.0153, 0.3526, 0.7456], ["O", 0.7261, 0.5193, 0.6035], ["O", 0.0393, 0.1015, 0.5975], ["Be", 0.7434, 0.3242, 0.4302], ["O", 0.2731, 0.3072, 0.8145], ["Be", 0.2664, 0.9533, 0.6377], ["O", 0.1407, 0.0209, 0.787], ["Be", 0.209, 0.4513, 0.2796], ["O", 0.8244, 0.8906, 0.2986], ["O", 0.5963, 0.1777, 0.5723], ["Be", 0.1456, 0.072, 0.4577], ["O", 0.0984, 0.3168, 0.2525], ["O", 0.3474, 0.5238, 0.3127], ["Be", 0.2497, 0.344, 0.4559], ["Si", 0.0071, 0.9522, 0.6224], ["Be", 0.3206, 0.5064, 0.6284], ["O", 0.266, 0.5512, 0.7805], ["Be", 0.4371, 0.2017, 0.6962], ["O", 0.3847, 0.1284, 0.6332], ["O", 0.7343, 0.5429, 0.7796], ["O", 0.962, 0.2415, 0.5413], ["O", 0.7746, 0.443, 0.8696], ["O", 0.4396, 0.6212, 0.4021], ["O", 0.9543, 0.9587, 0.8647], ["O", 0.7884, 0.7971, 0.4952], ["O", 0.8648, 0.0665, 0.4551], ["O", 0.6941, 0.8974, 0.8484], ["O", 0.7553, 0.6847, 0.8663], ["Be", 0.7043, 0.279, 0.5352], ["O", 0.1007, 0.7325, 0.2754], ["Si", 0.5769, 0.4918, 0.588], ["O", 0.529, 0.4381, 0.8545], ["Be", 0.7785, 0.7711, 0.5542], ["Be", 0.0546, 0.818, 0.4491], ["Si", 0.8802, 0.1531, 0.3989], ["O", 0.7736, 0.1637, 0.729], ["O", 0.8239, 0.8201, 0.7771], ["O", 0.114, 0.5095, 0.5262], ["O", 0.5331, 0.7411, 0.7656], ["Be", 0.2198, 0.9744, 0.374], ["O", 0.1091, 0.6193, 0.7226], ["Be", 0.0578, 0.5989, 0.2447], ["Si", 0.4459, 0.1638, 0.5724], ["O", 0.2682, 0.6874, 0.4542], ["O", 0.3534, 0.6258, 0.6713], ["Si", 0.0291, 0.2431, 0.6021], ["O", 0.4863, 0.1063, 0.7283], ["Be", 0.2827, 0.6147, 0.8498], ["O", 0.8542, 0.2839, 0.4124], ["O", 0.1304, 0.5671, 0.8649], ["O", 0.3646, 0.9475, 0.2412], ["Si", 0.4111, 0.4856, 0.364], ["O", 0.7388, 0.8292, 0.3993], ["O", 0.588, 0.1301, 0.305], ["Be", 0.8971, 0.3046, 0.6982], ["Si", 0.5244, 0.4826, 0.698], ["O", 0.1255, 0.5288, 0.2807], ["Be", 0.9892, 0.1613, 0.4968], ["Si", 0.16, 0.0144, 0.7243], ["O", 0.2911, 0.1812, 0.7216], ["O", 0.6347, 0.5196, 0.4559], ["Be", 0.1322, 0.6406, 0.3232], ["Be", 0.2855, 0.4216, 0.7771], ["O", 0.9411, 0.2725, 0.6434], ["O", 0.8454, 0.2126, 0.8329], ["Be", 0.1669, 0.6572, 0.5047], ["Be", 0.2292, 0.4748, 0.5446], ["Si", 0.3844, 0.6369, 0.4591], ["O", 0.7523, 0.0532, 0.3558], ["Si", 0.4023, 0.7855, 0.6486], ["Be", 0.7162, 0.0763, 0.8517], ["O", 0.5015, 0.3532, 0.5472], ["Be", 0.7094, 0.4008, 0.744], ["O", 0.6088, 0.6472, 0.5637], ["Be", 0.898, 0.2389, 0.7775], ["O", 0.1753, 0.8442, 0.4101], ["O", 0.0807, 0.9369, 0.4881], ["O", 0.462, 0.4641, 0.6352], ["Si", 0.5395, 0.8355, 0.8139], ["Be", 0.4028, 0.6981, 0.3329], ["Si", 0.7116, 0.8719, 0.3413], ["O", 0.5646, 0.361, 0.7052], ["O", 0.5077, 0.7553, 0.4973], ["Be", 0.2295, 0.8754, 0.2772], ["O", 0.7612, 0.4365, 0.3881], ["Be", 0.9707, 0.3904, 0.5381], ["O", 0.5537, 0.8033, 0.3221], ["O", 0.3543, 0.5987, 0.5746], ["O", 0.2319, 0.9257, 0.701], ["O", 0.329, 0.0667, 0.5314], ["O", 0.4079, 0.7719, 0.8514], ["O", 0.1917, 0.3742, 0.5976], ["Be", 0.9886, 0.3734, 0.2606], ["Be", 0.5911, 0.3898, 0.4906], ["O", 0.5462, 0.4731, 0.3545], ["O", 0.0262, 0.2032, 0.3713], ["O", 0.2848, 0.8162, 0.6198], ["Be", 0.3815, 0.41, 0.857], ["O", 0.9252, 0.7047, 0.7105], ["Be", 0.2509, 0.1818, 0.7842], ["Be", 0.2433, 0.7553, 0.4024], ["O", 0.1397, 0.7621, 0.5315], ["O", 0.6538, 0.1516, 0.8867], ["Be", 0.4353, 0.0423, 0.2915], ["O", 0.4006, 0.473, 0.7329], ["O", 0.8465, 0.4058, 0.551], ["O", 0.009, 0.5565, 0.3656], ["O", 0.8399, 0.4316, 0.701], ["O", 0.3135, 0.4806, 0.4872], ["O", 0.2928, 0.9932, 0.3209], ["Be", 0.8565, 0.5069, 0.5951], ["O", 0.1384, 0.204, 0.478], ["Be", 0.9073, 0.5855, 0.3955], ["Si", 0.6948, 0.5198, 0.8481], ["O", 0.9978, 0.613, 0.6253], ["Si", 0.5076, 0.7214, 0.5598], ["Be", 0.159, 0.1984, 0.3796], ["H", 0.8704, 0.4326, 0.1942], ["H", 0.0553, 0.0113, 0.2279], ["H", 0.0773, 0.2204, 0.2405], ["H", 0.3981, 0.92, 0.2111], ["H", 0.0331, 0.9846, 0.84], ["H", 0.5576, 0.1155, 0.897], ["H", 0.2308, 0.4442, 0.8962], ["H", 0.1003, 0.6339, 0.8702]]}, "definitions": "The barrier for holes is the channel's valence edge less the insulator's, and that for electrons is the insulator's conduction edge less the channel's. By our own rule, the glass's valence edge passes over one filled level for every 20 anions, which in oxides usually puts it 0.2 to 0.7 eV under the highest, and with nitrogen can put it further. Its conduction edge passes over up to as many empty levels that are spread over fewer than ten atoms.", "run_times": ["r²SCAN and HSE06 on the channel in our DFT code, 2 runs (3 to 12 atoms): 22 to 28 s each on 16 vCPUs (AMD EPYC, Intel Xeon).", "melt, quench and vibrations of the glass with PET-MAD, 6 runs (138 atoms): 3,272 to 3,628 s each on 4 vCPUs (AMD EPYC).", "r²SCAN relaxation of the glass in our DFT code, 6 runs (138 atoms): 117 to 315 s each on 16 vCPUs (AMD EPYC).", "levels of the glass in our DFT code, once with HSE06 and twice with dielectric-dependent PBE0, 6 runs (138 atoms): 166 to 280 s each on 16 vCPUs (AMD EPYC, Intel Xeon).", "melt and quench of the film with PET-MAD, 16 runs (159 atoms): 1,668 to 4,202 s each on 4 vCPUs (AMD EPYC, Intel Xeon).", "relaxation of the sheet on the film with PET-MAD and D3, 16 runs (195 atoms): 290 to 954 s each on 4 vCPUs (AMD EPYC, Intel Xeon).", "r²SCAN+rVV10 relaxation of the stack in our DFT code, 16 runs (195 atoms): 58 to 148 s each on 16 vCPUs (AMD EPYC, Intel Xeon)."]}